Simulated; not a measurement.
{"formula": "FeN", "space_group": "P6_3/mmc", "property": "altermagnetism and spin splitting", "method": {"name": "r²SCAN", "program": "dft", "known_error": "Its classing of a given order agreed with a second analysis for all 137 antiferromagnets in our tests, and r²SCAN overstated the largest splitting by 40% in the one metal that we set against photoemission (Yang et al., arXiv:2405.12575)."}, "notes": ["In the calculated order, spins are opposed in all of the Fe–Fe pairs at 2.52 Å and in none at 2.82 Å. The real crystal's pattern can be another.", "A mean splitting is over a k-mesh with points where symmetry allows no splitting, which in our tests made it typically 5% too low, and can hide most of a small one.", "The remaining notes are on the crystal's structure and ground state.", "A real form can lie above another if it is made at high pressure or temperature. DFT can also misrank two forms, as r²SCAN puts rutile above anatase, and hcp Co above bcc.", "r²SCAN can give a metal moments that are too large, or that the real one lacks, and can choose the wrong order."], "values": {"is_altermagnet": true, "largest_spin_moment_within_a_sphere_μB": 2.89, "wave_type": "g", "mean_splitting_in_the_top_1_eV_of_filled_states_eV": 0.224, "mean_splitting_in_the_bottom_1_eV_of_empty_states_eV": 0.11, "largest_splitting_in_those_filled_states_eV": 1.112, "largest_spin_polarisation_of_a_current_percent": 0, "is_clearly_below_other_sorts_of_order": null, "best_other_order_less_best_altermagnet_meV_per_magnetic_atom": 18}, "structure": {"cell": {"a": 2.819, "c": 5.039}, "sites": [["Fe", "2a", 0, 0, 0], ["N", "2c", "1/3", "2/3", 0.25]], "relaxed_in": "r²SCAN", "starting_structure": "a calculated one from the Materials Project"}, "ground_state": {"method": "r²SCAN", "program": "dft", "energy_above_hull_meV_per_atom": 172, "magnetic_order": "antiferromagnetic"}, "notes_on_the_results": {"notes": ["It is an altermagnet, of g-wave type. No translation or inversion takes one spin's atoms to the other's, but a sixfold screw rotation does. So the two spins' bands are split, with a sign that changes across four surfaces through Γ. Of the orders that were searched, the best that isn't an altermagnet lies 18 meV per Fe higher. An order that alternates from cell to cell is no altermagnet. For each of the 3 distinct ways to double the cell, the one that is most like this order was also run, with no atom moved from this order's own relaxed structure. The lowest of those, which alternates across the (001) planes, lies 96 meV per Fe higher. The energy that is given for the best other order counts the lowest of the doubled cells too.", "The splittings leave out spin–orbit coupling, and are between each band and the same band of the other spin at its k-point. The largest splitting found in the top 1 eV of the filled states is 1.11 eV, between −1.78 and −0.67 eV from the Fermi level, at a point near k = (0.33, 0, 0.3). Bands are paired in order of energy, which understates a splitting where they cross. By its symmetry, a current is unpolarised in every direction. Here k is in the reciprocal axes of the conventional cell.", "The remaining notes are on the crystal's structure and ground state.", "The crystal lies 172 meV per atom above another structure of this formula, a measured one (COD 1535284) in space group F-43m."]}, "run_times": {"this_property": ["r²SCAN single point, 4 runs (spin-polarised): from 9 s (4 atoms, 1,568 k-points) to 20 s (8 atoms, 784 k-points) on 4 vCPUs (AMD EPYC), summing to 61 s."]}}